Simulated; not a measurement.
{"conductor": "Al3Sc (L12)", "boundary": "Σ5 (310)[001] symmetric tilt boundary", "disorientation_deg": 36.9, "guest": "Mg in place of Al", "series": ["The resistance that guests add to the Σ5 (310)[001] symmetric tilt boundary of Al3Sc (L12)", "The resistance that Mg adds to conductors' grain boundaries"], "method": "Landauer transmission at zero bias between two semi-infinite perfect crystals, from plane-wave PAW DFT in our DFT code, in r²SCAN, PBEsol and LAK (the meta-GGA of Lebeda, Aschebrock and Kümmel), all on one structure. The junction's potential comes from a slab of 156 atoms, with about 15 Å or more of each crystal, k-points that span 38 Å or more, a Gaussian smearing of 0.1 eV and no search for lower electronic states. Each crystal's potential comes from a bulk run of its own. The plane waves fade out smoothly around 330 eV in r²SCAN, 300 eV in PBEsol and 570 eV in LAK. The conductance per area, G, is averaged over the electrons' energies at 300 K, with the atoms at rest, and is summed over 640 inequivalent k-points in r²SCAN, which the program refined. With G₁ and G₂ the perfect crystals' ballistic conductances, the specific resistance is 1/G − (1/G₁ + 1/G₂)/2, a formula that takes the arriving electrons' directions to be randomised. 1 fΩ m² is 10⁻¹⁵ Ω m². Those sizes and methods are of the cell with 1.89 guests per nm². The clean boundary has the same cutoffs, in its own repeat.", "structure_found_by": "The clean boundary is flat, ordered and at 0 K. 14,203 trials on interatomic potentials, ranked by the learned potential PET-MAD, proposed its forms, at the crystal's own composition. r²SCAN relaxed the best in a periodic bicrystal, whose boundaries are about 15 Å apart, and this is the lowest that ended soundly, or the simplest that ties with it. It was then set between two perfect crystals at r²SCAN's lattice, which were held at the offset of that bicrystal's grains, and r²SCAN relaxed the 21 Å between them again, in a slab with about 7 Å or more of each. At 0.95 guests per nm², a learned potential proposed the guest's sites, r²SCAN relaxed 8 of them, and the lowest sound one was taken. Each denser cell starts from that site in a smaller repeat, with no new search, so it needn't be the lowest form at its coverage, and whether it would form wasn't calculated. Every cell was relaxed as a bicrystal with guests at one of its two boundaries, whose grains could part and slide, and then between perfect crystals as the clean one was. The guests are an ordered array, and not a random one. The dilute guest had no moment over 0.1 μB, so no cell has spin.", "tests": "On 15 ordered grain boundaries in 11 conductors, 25 Å of each crystal in the slab changed the resistance by at most 0.5%. Relaxing a region about 10 Å thicker around each of those boundaries changed its resistance by at most 2%. As a second code, SIESTA with TBtrans repeated 200 of our smaller ordered boundaries in PBEsol, on the same structures and by the same formula. Of those, 95 had a guest, and 183 were drawn at random. It gave no result on 2 more. Our DFT code's whole resistance differed from SIESTA's by a median 1.3%, and by at most 20%. In seven null tests, in which the guest was the host's own atom in a shaken supercell, the resistance came within 1.5% of the clean boundary's, and our margin for a real change is twice that. Without the refined run, what the guests add in the main method moved by a median 0.2% of the clean boundary's resistance, and by at most 3%, in 51 cells of 19 cases. A null test at copper's coherent twin was then 3.6% off, so without that run the margin is 7% at a boundary that reflects under a tenth.", "lab_check": "We found no usable measurement of what a known amount of an impurity adds to a boundary's resistance. On elemental metals' clean boundaries this method missed its lab check, as in earlier studies, since real polycrystals resisted up to several times as much.", "the_dilute_site": {"about": "In r²SCAN, PBEsol and RPBE, on r²SCAN's structures, scaled to each method's lattice, at a fixed length and at 0 K. A negative energy favours the boundary over the guest's lowest such site in the bulk. In 20 tests, twice the area moved such an energy by about 0.04 eV on average (3 to 6% of the mean size), and by 0.2 eV at most. The lab check above isn't of these energies.", "sort": "in place of Al", "distance_from_the_boundary's_plane_A": 1.16, "segregation_energy_eV": {"r²SCAN": -0.34, "PBEsol": -0.32, "RPBE": -0.29}}, "by_coverage": [{"guests_per_nm2": 0.95, "guests'_spacing_along_their_rows_and_between_those_A": [8.2, 12.9], "doubts": ["Some of these results are doubtful; see the notes after them."], "results": {"r²SCAN": {"specific_resistance_fOhm_m2": 1.79, "conductance_per_fOhm_m2": 0.2845, "perfect_crystal's_ballistic_conductance_per_fOhm_m2": 0.579, "percent_of_channels_reflected": 50.9, "program's_estimate_of_the_k_sum's_error_in_the_conductance_percent": 0.8}, "PBEsol": {"specific_resistance_fOhm_m2": 1.76, "conductance_per_fOhm_m2": 0.2877, "perfect_crystal's_ballistic_conductance_per_fOhm_m2": 0.581, "percent_of_channels_reflected": 50.5, "program's_estimate_of_the_k_sum's_error_in_the_conductance_percent": 0.7}, "LAK": {"specific_resistance_fOhm_m2": 1.81, "conductance_per_fOhm_m2": 0.2824, "perfect_crystal's_ballistic_conductance_per_fOhm_m2": 0.578, "percent_of_channels_reflected": 51.1, "program's_estimate_of_the_k_sum's_error_in_the_conductance_percent": 0.7}}, "clean_boundary's_specific_resistance_fOhm_m2": {"r²SCAN": 1.79, "PBEsol": 1.76, "LAK": 1.81}, "added_resistance_fOhm_m2": {"r²SCAN": 0.0, "PBEsol": 0.0, "LAK": 0.0}, "added_as_percent_of_the_clean": {"r²SCAN": 0, "PBEsol": 0, "LAK": 0}, "agreement": "The change is within our margin of 3% in every method.", "in_r²SCAN": {"guest's_neighbours_within_1.25_times_its_shortest_bonds_A": {"Al": [2.77, 2.77, 2.82, 2.82, 2.94, 3.0, 3.0, 3.0, 3.4], "Sc": [3.0, 3.0, 3.27]}, "widening_over_the_clean_boundary_A": 0.02, "grains'_slide_from_the_start_A": 0.03, "largest_change_in_a_distance_under_3.5_A_from_the_start_A": 0.01, "guest's_Bader_charge_e": "left out, as the program doubted its basins"}, "notes_on_the_results": {"doubts": ["In r²SCAN and PBEsol and LAK this cell or the clean one lacks the second, refined self-consistent run, so their difference is less sure."]}}, {"guests_per_nm2": 1.89, "guests'_spacing_along_their_rows_and_between_those_A": [4.1, 12.9], "doubts": ["Some of these results are doubtful; see the notes after them."], "results": {"r²SCAN": {"specific_resistance_fOhm_m2": 1.79, "conductance_per_fOhm_m2": 0.284, "perfect_crystal's_ballistic_conductance_per_fOhm_m2": 0.579, "percent_of_channels_reflected": 50.9, "program's_estimate_of_the_k_sum's_error_in_the_conductance_percent": 0.6}, "PBEsol": {"specific_resistance_fOhm_m2": 1.76, "conductance_per_fOhm_m2": 0.2873, "perfect_crystal's_ballistic_conductance_per_fOhm_m2": 0.581, "percent_of_channels_reflected": 50.6, "program's_estimate_of_the_k_sum's_error_in_the_conductance_percent": 0.6}, "LAK": {"specific_resistance_fOhm_m2": 1.82, "conductance_per_fOhm_m2": 0.2818, "perfect_crystal's_ballistic_conductance_per_fOhm_m2": 0.578, "percent_of_channels_reflected": 51.2, "program's_estimate_of_the_k_sum's_error_in_the_conductance_percent": 0.6}}, "clean_boundary's_specific_resistance_fOhm_m2": {"r²SCAN": 1.79, "PBEsol": 1.76, "LAK": 1.81}, "added_resistance_fOhm_m2": {"r²SCAN": 0.0, "PBEsol": 0.0, "LAK": 0.01}, "added_as_percent_of_the_clean": {"r²SCAN": 0, "PBEsol": 0, "LAK": 0}, "agreement": "The change is within our margin of 3% in every method.", "in_r²SCAN": {"guest's_neighbours_within_1.25_times_its_shortest_bonds_A": {"Al": [2.78, 2.78, 2.82, 2.82, 2.97, 2.99, 2.99, 3.01, 3.42], "Sc": [2.99, 2.99, 3.33]}, "widening_over_the_clean_boundary_A": 0.04, "grains'_slide_from_the_start_A": 0.08, "largest_change_in_a_distance_under_3.5_A_from_the_start_A": 0.08, "guest's_Bader_charge_e": "left out, as the program doubted its basins"}, "notes_on_the_results": {"doubts": ["In r²SCAN and PBEsol and LAK this cell or the clean one lacks the second, refined self-consistent run, so their difference is less sure."]}}], "the_boundary": {"about": "In r²SCAN, for the clean boundary in the periodic bicrystal. A bond joins unlike atoms within 3.61 Å. An atom is disturbed if its neighbours lie, as a root mean square, over a tenth of the shortest bond from their places in either grain.", "lattice_constants_A": [4.087, 4.087, 4.087], "energy_J_m2": 0.948, "excess_volume_A3_per_A2": 0.36, "repeat's_area_A2": 52.8, "the_boundary's_plane_is": "no mirror or glide plane", "disturbed_atoms_per_nm2": 36.0, "net_bonds_missing_per_nm2": 7.6, "shortest_distances_A": {"bicrystal": {"Al–Al": 2.54, "Al–Sc": 2.85, "Sc–Sc": 3.39}, "bulk": {"Al–Al": 2.89, "Al–Sc": 2.89, "Sc–Sc": 4.09}}}, "structure_at_1.89_guests_per_nm2": {"guest's_place_among_the_atoms_between_counted_from_0": 34, "repeat_in_the_plane_A": [[4.0866, 0.0, 0.0], [0.0, 12.923, 0.0]], "lower_crystal": {"fills_the_heights_below_A": 4.196, "vectors_A": [[4.0866, 0.0, 0.0], [0.0, 12.923, 0.0], [0.0, -3.8769, 1.2923]], "atoms_A": [["Sc", 3.065, 8.663, 7.103], ["Al", 5.108, 6.724, 7.749], ["Al", 5.108, 9.309, 9.042], ["Al", 3.065, 7.371, 9.688]]}, "atoms_between_A": [["Al", 3.065, 9.955, 4.523], ["Sc", 3.065, 3.5, 4.525], ["Al", 1.022, 8.02, 5.175], ["Al", 1.022, 1.561, 5.17], ["Al", 3.065, 6.084, 5.822], ["Sc", 3.065, 12.549, 5.812], ["Al", 1.022, 4.155, 6.467], ["Al", 1.022, 10.604, 6.459], ["Al", 3.065, 2.214, 7.104], ["Sc", 3.065, 8.662, 7.129], ["Al", 1.022, 0.273, 7.742], ["Al", 1.022, 6.731, 7.759], ["Al", 3.065, 11.253, 8.385], ["Sc", 3.065, 4.799, 8.418], ["Al", 1.022, 9.304, 9.064], ["Al", 1.022, 2.858, 9.061], ["Sc", 3.065, 0.906, 9.671], ["Al", 3.065, 7.373, 9.751], ["Al", 1.022, 11.908, 10.316], ["Al", 1.022, 5.484, 10.36], ["Sc", 3.065, 9.967, 10.93], ["Al", 3.065, 3.458, 11.006], ["Al", 1.022, 1.551, 11.631], ["Al", 1.022, 8.079, 11.783], ["Al", 3.065, 12.497, 12.331], ["Sc", 3.065, 6.037, 12.359], ["Al", 1.022, 4.067, 12.69], ["Al", 1.022, 10.684, 12.833], ["Sc", 3.065, 2.275, 13.761], ["Al", 1.022, 0.246, 13.981], ["Sc", 3.065, 8.899, 14.169], ["Al", 1.022, 6.765, 14.194], ["Al", 1.022, 4.206, 15.237], ["Al", 1.022, 10.607, 15.487], ["Mg", 3.065, 12.53, 15.75], ["Al", 3.065, 6.205, 15.792], ["Al", 1.022, 8.1, 16.471], ["Sc", 1.022, 1.642, 16.544], ["Al", 3.065, 3.555, 17.02], ["Al", 3.065, 9.888, 17.107], ["Sc", 1.022, 5.486, 17.811], ["Al", 1.022, 11.934, 17.854], ["Al", 3.065, 0.951, 18.445], ["Al", 3.065, 7.408, 18.444], ["Al", 1.022, 2.897, 19.089], ["Sc", 1.022, 9.323, 19.141], ["Al", 3.065, 11.289, 19.744], ["Al", 3.065, 4.824, 19.737], ["Sc", 1.022, 0.303, 20.401], ["Al", 1.022, 6.756, 20.406], ["Al", 3.065, 2.24, 21.039], ["Al", 3.065, 8.696, 21.064], ["Al", 1.022, 10.643, 21.711], ["Sc", 1.022, 4.173, 21.688], ["Al", 3.065, 12.576, 22.35], ["Al", 3.065, 6.108, 22.336], ["Al", 1.022, 1.593, 22.994], ["Sc", 1.022, 8.052, 23.0], ["Al", 3.065, 3.526, 23.636], ["Al", 3.065, 9.992, 23.646], ["Al", 1.022, 5.458, 24.284], ["Sc", 1.022, 11.93, 24.296], ["Al", 3.065, 7.396, 24.934], ["Al", 3.065, 0.944, 24.931]], "upper_crystal": {"fills_the_heights_above_A": 25.265, "vectors_A": [[-4.0866, 0.0, 0.0], [0.0, -12.923, 0.0], [0.0, 3.8769, 1.2923]], "atoms_A": [["Sc", 1.022, 4.169, 21.711], ["Al", -1.021, 6.107, 22.357], ["Al", -1.021, 3.522, 23.65], ["Al", 1.022, 5.461, 24.296]]}}, "run_times": ["r²SCAN relaxation between two leads, in our DFT code (108 atoms): 12 s on one H200.", "r²SCAN relaxation of a bicrystal and its third vector, in our DFT code, 4 runs (88 to 176 atoms): 22 to 200 s each on 32 vCPUs (AMD EPYC, Intel Xeon).", "r²SCAN relaxation between two leads, in our DFT code, 2 runs (108 to 216 atoms): 74 to 123 s each on 32 vCPUs (AMD EPYC).", "r²SCAN transmission in our DFT code (312 atoms): 253 s on one H100.", "PBEsol transmission in our DFT code (312 atoms): 206 s on one H100.", "LAK transmission in our DFT code, 2 runs (156 to 312 atoms): 126 to 516 s each on one H100.", "r²SCAN transmission in our DFT code, 2 runs (156 atoms): 1,113 to 3,130 s each on 32 vCPUs (AMD EPYC 9755, Intel Xeon).", "PBEsol transmission in our DFT code, 2 runs (156 atoms): 1,074 to 2,290 s each on 32 vCPUs (AMD EPYC 9755, Intel Xeon).", "LAK transmission in our DFT code (156 atoms): 7,012 s on 32 vCPUs (AMD EPYC)."]}